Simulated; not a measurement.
{"formula": "RbLiCdSe2", "space_group": "I-4m2", "property": "band gap", "method": {"name": "HSE06, without phonons or spin–orbit coupling, but for the values that name the coupling", "program": "dft", "known_error": "In our tests on 150 semiconductors to which it gave 1 to 4 eV, HSE06 missed the measured gap by 0.3 eV on average, and was up to about 1 eV too narrow in ionic ones."}, "notes": ["In our tests on 16 gaps under 4 eV, HSE06 with the coupling was 0.2 eV narrower than measured on average, and it can be 1 eV narrower in an ionic crystal."], "structure": {"cell": {"a": 4.308, "c": 14.207}, "sites": [["Rb", "2a", 0, 0, 0], ["Li", "2c", 0, 0.5, 0.25], ["Cd", "2d", 0, 0.5, 0.75], ["Se", "4e", 0, 0, 0.3591]], "relaxed_in": "r²SCAN+rVV10", "starting_structure": "a calculated one, made by putting other elements into a structure from the Materials Project or the Crystallography Open Database and relaxing it with the learned potential PET-OMat"}, "values": {"band_gap_eV": 2.47, "gap_type": "direct", "valence_top_at": "Γ", "conduction_bottom_at": "Γ", "least_direct_gap_eV": 2.47, "band_gap_with_spin_orbit_eV": 2.39}, "ground_state": {"method": "r²SCAN+rVV10", "program": "dft", "energy_above_hull_meV_per_atom": 0, "band_gap_eV": 2.04, "magnetic_order": "none"}, "notes_on_the_results": {"notes": ["The gap with spin–orbit coupling is HSE06's, less the 0.08 eV that the coupling takes from the gap in r²SCAN on this structure."]}, "run_times": {"this_property": ["HSE06 single point with band energies (5 atoms, 64 k-points, bands at 1 k-point): 17 s on 16 vCPUs (Intel Xeon).", "r²SCAN single point, 2 runs (5 atoms): 6 s (64 k-points) and 8 s (288 k-points) on 4 vCPUs (AMD EPYC).", "r²SCAN single point with band energies, 2 runs (5 atoms, 64 k-points): 4 s (bands at 3 k-points) and 8 s (bands at 54 k-points) on 4 vCPUs (AMD EPYC).", "r²SCAN+SOC single point with band energies (5 atoms, 64 k-points, with a search for the band edges over many further k-points): 14 s on 16 vCPUs (Intel Xeon).", "Together these used 10 vCPU-minutes.", "Of these, the runs added for a study of the band edges with spin–orbit coupling (methods run: r²SCAN, r²SCAN+SOC) used 5.5 vCPU-minutes.", "A calculation may also rest on runs that weren't added for it."]}}